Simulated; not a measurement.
{"film": "amorphous InGaZnO₄", "defect": "an oxygen vacancy", "method": "Plane-wave PAW DFT in VASP 6.6.1, with the potentials In_d, Ga_d_GW, Zn, O and H, at 450 eV, in a periodic amorphous cell of about 72 metal atoms, made self-consistent at the one k-point (¼, ¼, ¼). Each run begins with a rough one in PBEsol, which in a charged cell gives a BRMIX warning, as it starts from neutral atoms. Every run is a single point at a structure that r²SCAN relaxed in our DFT code, in a cell that a learned potential had quenched. A defect's structure is a minimum from a search about one site. It needn't be the lowest there, nor its charge the stable one. The cell has one defect for about 100 O, and a uniform background cancels any charge. Its O are matched to the perfect film's by the least movement, which also names any vacant site, and a distance from the defect is from the nearest of that site and its H. r²SCAN and LAK are meta-GGAs, and HSE06 is a screened hybrid. A quadrupole coupling, as NMR sees it, is C_Q = eQV_zz/h, where V_zz is the largest principal value in size of the electric field gradient at the nucleus, with the atoms at rest and no spin. η is that tensor's asymmetry, from 0 to 1, and near 1 the sign of C_Q means little. Q is 2.85783 for ²H, −25.58 for ¹⁷O, 772 for ¹¹⁵In, 107 for ⁷¹Ga and 122 for ⁶⁷Zn, in mb (Pyykkö, Mol. Phys. 116, 1328, 2018), the last good to 8%. The cores are frozen, so their polarisation is left out. The atoms described are any H, any hydroxyl's O, the nearest metal to any H on metal and, where electrons are trapped, the nearby metal or pair of metals whose spheres gain most s electrons in r²SCAN. Beside an H, those must also match the metals that hold the electrons in our DFT code. If that leaves no O or no metal, the most changed one is added, which is that within 4 Å whose 1s level the defect moves most, up or down. In, Ga and Zn count as bonded to O within 2.65, 2.35 and 2.5 Å, and to H within 2.45, 2.2 and 2.25, and H to O within 1.3.", "film's_making": "The film is modelled by 8 cubic, periodic and stoichiometric cells of 168 atoms, with no surface and no hydrogen of their own. A learned potential cooled each from a melt, at 10 K/ps from 1,900 to 700 K, at no pressure. r²SCAN relaxed the cells to zero pressure, though a cube keeps a shear stress of about 1 GPa, and aged them: it put a vacancy (neutral, and +2) or a proton at each O, or a hydride beside each metal atom, relaxed, undid that and relaxed again, and kept any form that was over 0.04 eV lower with no O–O or metal–metal bond. A wider search can still find lower ones. A sputtered or ALD film isn't made so, and its structure may differ.", "known_errors": "Against PySCF's r²SCAN with all electrons in 11 small molecules, the gradients at In, Ga and Zn were on average 10 to 12% too small with the usual potentials, and 2 to 4% with semicore ones, which free the next s and p shells. With either they were about 4% too small at O, and 3% too large at H. In four cells of amorphous InGaZnO₄, semicore potentials raised In's by 10%, Ga's by 9% and Zn's by 4%. No value here is corrected for that. In five defects' cells with the usual potentials, a cutoff of 600 eV or four k-points moved an element's in r²SCAN by under 1% on average. No larger cell was tried, and no second code has repeated a film.", "lab_check": "Against seven measured couplings of Zn, Ga and O in crystalline oxides and hydroxides, r²SCAN's median miss was 20%, which misses our bar of 15%, LAK's 20% and HSE06's 18%. r²SCAN's were 20 to 26% too small at three Ga, 43% at the one Zn, and up to 17% too large at three O. With semicore potentials, which we tried afterwards, its median miss was 18%. We found none at In or H, or in a film.", "series": "Quadrupole couplings: oxygen vacancies in amorphous InGaZnO₄", "cell": {"name": "cell 3, site 72", "atoms_with_no_defect": "In24 Ga24 Zn24 O96", "side_Å": 12.92, "film's_density_g/cm³": 5.84}, "charge": "0", "metals_about_the_vacant_site_in_the_perfect_film": "In2GaZn", "atoms_within_4_Å_of_the_defect_or_described_below,_by_their_numbers_in_this_cell,_xyz_in_Å": "the vacant site: 0.00 0.00 0.00; Ga 30: -0.80 1.08 0.34; In 17: 1.37 -0.51 1.42; O 94: -2.05 0.54 -1.05; Zn 63: 0.92 0.48 -2.27; In 15: -2.23 -1.47 -0.62; O 164: -0.39 2.76 -0.22; O 160: -0.62 -2.33 -1.56; O 92: 0.90 -2.57 1.23; O 80: 2.09 -0.91 -1.97; O 139: -2.03 1.52 1.78; Zn 60: -1.94 -0.35 2.46; O 141: -0.04 -0.23 3.19; O 100: 1.89 1.56 2.12; O 165: -2.24 -1.91 1.37; Zn 67: 0.89 -3.15 -0.60; O 124: 2.18 2.01 -1.79; O 82: -0.46 1.28 -3.23; O 88: 3.37 -0.94 0.52; Ga 25: 1.21 3.38 -1.06; Zn 50: 3.59 0.14 -1.25; Ga 35: -2.36 1.12 -2.90; Ga 45: 0.76 1.41 3.61", "about_this_form": ["In r²SCAN this form's highest filled level lies 0.3 to 0.7 eV under the conduction edge. "], "nuclei": [{"nucleus": "¹⁷O of atom 94", "is": "the most changed O within 4 Å", "neighbours_(and_how_many_O_each_metal_has)": "Ga at 1.95 Å (3 O), Ga at 1.96 Å (5 O), In at 2.06 Å (4 O)", "from_the_defect_Å": 2.37, "in_the_perfect_film": "Ga at 1.90 Å (4 O), Ga at 2.00 Å (5 O), In at 2.11 Å (5 O), Zn at 2.25 Å (5 O)", "moved_from_there_Å": 0.39, "in_the_perfect_film_in_r²SCAN": {"C_Q_MHz": 3.35, "η": 0.24}, "C_Q_MHz": {"r²SCAN": 5.03, "LAK": 4.76, "HSE06": 5.27}, "η": {"r²SCAN": 0.36, "LAK": 0.36, "HSE06": 0.34}}, {"nucleus": "⁷¹Ga of atom 30", "is": "a metal with a share of the trapped electrons", "neighbours": "O at 1.82, 1.95 and 1.95 Å; nearest metal Zn at 2.81 Å", "from_the_defect_Å": 1.39, "in_the_perfect_film": "O at 1.78, 1.84, 1.85 and 1.90 Å; nearest metal Zn at 2.88 Å", "moved_from_there_Å": 0.53, "s_electrons_gained_in_r²SCAN": 0.1, "in_the_perfect_film_in_r²SCAN": {"C_Q_MHz": 16.9, "η": 0.2}, "C_Q_MHz": {"r²SCAN": -20.4, "LAK": -21.8, "HSE06": -21.1}, "η": {"r²SCAN": 0.14, "LAK": 0.17, "HSE06": 0.18}}, {"nucleus": "¹¹⁵In of atom 17", "is": "a metal with a share of the trapped electrons", "neighbours": "O at 2.12, 2.23, 2.25, 2.29 and 2.40 Å; nearest metal Ga at 2.90 Å", "from_the_defect_Å": 2.04, "in_the_perfect_film": "O at 2.10, 2.16, 2.17, 2.23, 2.24 and 2.35 Å; nearest metal Zn at 2.97 Å", "moved_from_there_Å": 0.14, "s_electrons_gained_in_r²SCAN": 0.07, "in_the_perfect_film_in_r²SCAN": {"C_Q_MHz": 128, "η": 0.35}, "C_Q_MHz": {"r²SCAN": 143, "LAK": 139, "HSE06": 149}, "η": {"r²SCAN": 0.86, "LAK": 0.87, "HSE06": 0.87}}], "other_atoms_within_4_Å": {"columns": "the atom (and its neighbours), its distance from the defect in Å, C_Q in MHz in the perfect film in r²SCAN, the same here in r²SCAN, LAK and HSE06, and η here in r²SCAN", "rows": ["Zn 63 (3 O, was 4 O) 2.50 -21.2 46.0 46.5 46.7 0.85", "In 15 (4 O, was 5 O) 2.74 -122 -129 -126 -134 0.76", "O 164 (Ga3) 2.80 5.02 5.08 4.69 5.28 0.46", "O 160 (InGaZn) 2.87 5.20 5.09 4.69 5.34 0.26", "O 92 (InGaZn) 2.98 5.50 5.52 5.13 5.75 0.54", "O 80 (InZn2) 3.01 5.05 4.33 4.10 4.49 0.93", "O 139 (GaZn3) 3.10 -3.90 -4.04 -3.82 -4.14 0.18", "Zn 60 (4 O) 3.16 17.8 16.0 16.4 16.6 0.38", "O 141 (InGaZn2) 3.20 -2.95 -3.42 -3.32 -3.53 0.70", "O 100 (In2Ga) 3.25 5.88 5.89 5.51 6.12 0.47", "O 165 (In2Zn) 3.25 5.89 5.77 5.36 6.01 0.44", "Zn 67 (4 O) 3.33 17.7 19.6 20.0 19.8 0.22", "O 124 (InGaZn2) 3.46 3.95 3.10 2.83 3.30 0.89", "O 82 (Ga2Zn) 3.51 5.26 5.05 4.73 5.22 0.52", "O 88 (In2Zn2) 3.53 -3.34 -3.29 -3.16 -3.47 0.39", "Ga 25 (4 O) 3.74 24.6 20.4 20.6 21.3 0.30", "Zn 50 (5 O) 3.81 40.3 40.3 41.2 40.5 0.61", "Ga 35 (5 O) 3.90 -7.1 -7.7 -7.8 -8.0 0.91", "Ga 45 (4 O) 3.95 10.0 9.9 9.8 10.2 0.26"]}, "run_times": ["r²SCAN ground state, with core levels and field gradients, in VASP, 2 runs (167 to 168 atoms): 440 to 1,062 s each on 16 vCPUs (AMD EPYC).", "LAK ground state, with core levels and field gradients, in VASP (167 atoms): 918 s on 16 vCPUs (AMD EPYC).", "HSE06 ground state, with core levels and field gradients, in VASP (167 atoms): 4,223 s on 16 vCPUs (AMD EPYC)."]}